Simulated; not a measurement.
{"reaction": "ZrCl3(OiPr) → ZrCl3(OH) + propene", "what": "Loss of an alkene from OiPr in trichloro(isopropoxo)zirconium, in the gas", "ligands": {"OiPr": "isopropoxo", "OH": "hydroxo"}, "about": "Each species is calculated as one uncharged molecule in vacuum, in its lowest form found, whatever its form in a real solid, liquid or vapour. Molecules are chosen to fill series, and some have never been made.", "series": ["Loss of an alkene from OiPr in MCl3(OiPr), in the gas", "Loss of an alkene from X in ZrCl3X, in the gas", "Loss of an alkene from OiPr in Zr(OiPr)Z3, in the gas"], "method": {"program": "Our DFT code, in Gaussian basis sets, with all electrons and scalar relativity (X2C).", "structures": "Shapes, conformers and spins were searched with the learned potential OrbMol-v2. The lowest few of each spin were then relaxed in PBE0-D3(BJ), which also gave the harmonic vibrations. That used x2c-TZVPPall on C and H, and the energies' basis on other atoms.", "energies": "Single points on those structures, each with a search for lower electronic states, in x2c-TZVPPall (quadruple zeta from K on) with added diffuse functions, and with no counterpoise correction. Open shells are unrestricted, and so is a singlet where that lowers it. Each species has the spin that is lowest in ωB97M-V, which is the main method. ωB97M(2) is a double hybrid.", "CCSD(T)": "On restricted Hartree–Fock orbitals, in x2c-TZVPPall, plus MP2's change on going to x2c-QZVPPall with added diffuse functions. Hf to Hg instead have cc-pwCVTZ-PP and cc-pwCVQZ-PP, with core potentials. The valence is correlated, with any shells just under it, and the rest is frozen. It isn't extrapolated to a complete basis.", "ωB97M-V in PySCF": "A repeat in a second code, PySCF, on the same structures, in def2-TZVPPD, which has core potentials beyond Kr and otherwise no relativity.", "thermal_terms": "An ideal gas at 1 bar, of rigid rotors with PBE0-D3(BJ)'s unscaled harmonic vibrations. The entropy of modes under about 100 cm⁻¹ is damped by Grimme's formula. Only one conformer counts, so entropies and free energies of floppy molecules are rough. All the methods share these terms, and the spin–orbit shift.", "charges_and_bond_orders": "Intrinsic charges and spin populations come from our DFT code's own form of intrinsic atomic orbitals, and bond orders are Wiberg–Mayer indices in similar orbitals.", "spin_orbit_coupling": "Its shift is that of self-consistent two-component PBE0, in a triple-zeta basis with spin–orbit core potentials on heavy atoms. A light degenerate radical has its first-order lowering instead, and a free F, Cl or Br atom has its hydride's shift plus that lowering (an atom's from our DFT code's built-in PBE atom)."}, "check_against_measurements": "This kind of step is unchecked, as the check had no such case. On 16 measured enthalpies of reductive elimination (of H2, CH4, SiH4 or a halogen, mostly from groups 13 and 14), ωB97M-V is off by a mean of 11 kJ/mol (3.7%), and passes the marks that were set beforehand.", "check_of_the_search": "Of 139 random reactions that were searched again, with 2.5 times the effort and other random starts, 0 of 263 species and 2 of 32 saddles came out over 4 kJ/mol lower. The largest fall in a barrier was 41 kJ/mol (13%). The reaction enthalpies moved by a mean of 0.1 kJ/mol (0.04%). That leaves out 1 whose repeat hadn't ended.", "products_less_reactants": {"enthalpy_at_298_K_kJ_per_mol": {"ωB97M-V": 78.5, "PBE0-D3(BJ)": 90.1, "r²SCAN-D4": 84.9, "ωB97M(2)": 85.2, "CCSD(T)": 81.0, "ωB97M-V in PySCF": 79.6}, "agreement": "The 6 values agree on its sign. They span 12 kJ/mol, or 15% of ωB97M-V's.", "its_parts_kJ_per_mol": {"ωB97M-V electronic energy": 91.6, "spin–orbit shift": 0.0, "PBE0-D3(BJ) zero-point energy": -16.1, "heating to 298 K": 2.9}, "PBE0-D3(BJ)_entropy_at_298_K_J_per_mol_K": 173, "ωB97M-V_Gibbs_energy_at_1_bar_kJ_per_mol": {"298 K": 27, "500 K": -11, "700 K": -50}, "D3(BJ)_dispersion's_part_of_PBE0's_value_kJ_per_mol": 11.6}, "barrier": {"path": "One step, in the reactant's spin, in which a hydrogen moves from the alkyl group's second carbon to the ligand's donor atom, whose bond to that group breaks. No other mechanism was searched, and one may be faster.", "search": "It's the lowest found in 16 tries with the learned potential OrbMol-v2, refined in PBE0-D3(BJ). It was followed downhill to both sides in PBE0-D3(BJ) too.", "check_against_measurements": "This kind of step is unchecked, as the check had no such case. A check on 9 measured activation energies (of β-hydride elimination from alkyls of B, Al and Ga, and of the decay of SiH4, Si2H6 and GeH4) missed its marks, as only 5 gave a saddle in PBE0. With ωB97M-V added for such saddles, 9 of the same cases give one, and ωB97M-V is off by a mean of 10 kJ/mol (6.3%), and most on Si2H6, whose saddle lies under its products. Its changes between like molecules are 83% off, and too few are clear for a verdict.", "from_the_separate_reactants_to_the_saddle_without_tunnelling": {"enthalpy_at_298_K_kJ_per_mol": {"ωB97M-V": 222.9, "PBE0-D3(BJ)": 223.2, "r²SCAN-D4": 208.5, "ωB97M(2)": 220.9, "CCSD(T)": 230.0, "ωB97M-V in PySCF": 223.9}, "agreement": "The 6 values agree on its sign. They span 21 kJ/mol, or 10% of ωB97M-V's.", "its_parts_kJ_per_mol": {"ωB97M-V electronic energy": 240.8, "spin–orbit shift": 0.0, "PBE0-D3(BJ) zero-point energy": -18.7, "heating to 298 K": 0.9}, "PBE0-D3(BJ)_entropy_at_298_K_J_per_mol_K": 8, "ωB97M-V_Gibbs_energy_at_1_bar_kJ_per_mol": {"298 K": 220, "500 K": 219, "700 K": 217}, "D3(BJ)_dispersion's_part_of_PBE0's_value_kJ_per_mol": -3.4}, "saddle_in_PBE0-D3(BJ)": {"imaginary_wavenumber_cm⁻¹": 969, "breaking": [{"bond": "C–H", "length_Å": 1.201, "order": 0.56}, {"bond": "O–C", "length_Å": 2.325, "order": 0.15}], "forming": [{"bond": "O–H", "length_Å": 1.593, "order": 0.16}], "moving_hydrogen's_intrinsic_charge_e": 0.34, "centre's_intrinsic_charge_e": 1.32, "atoms_Å": "Zr 0.000 0.000 0.000; Cl 1.812 -0.371 1.523; Cl 0.648 -0.889 -2.113; Cl -0.803 2.233 -0.050; C -0.145 -3.834 0.572; C -0.585 -3.059 1.729; C -1.872 -3.128 2.277; O -1.267 -1.118 0.648; H 0.585 -3.304 -0.037; H 0.364 -4.713 0.999; H -0.977 -4.190 -0.033; H 0.156 -2.426 2.212; H -2.538 -3.905 1.916; H -2.022 -2.150 1.597; H -2.007 -2.799 3.301"}}, "rates": {"method": "Transition-state theory for this one path, with no tunnelling or recrossing. It's capped where the step or its reverse would outrun the collisions of hard spheres 5 Å across. It's the forward rate alone, in the high-pressure limit, so a small molecule at a reactor's pressure can be far slower, and a surface far faster. The rates aren't checked against measurements, and an error of 10 kJ/mol changes one 8-fold at 300 °C. The methods share their entropies, whose error can be tenfold too, and isn't in the spread.", "200 °C": {"log10_of_the_rate_per_s": {"ωB97M-V": -11.2, "PBE0-D3(BJ)": -11.2, "r²SCAN-D4": -9.6, "ωB97M(2)": -11.0, "CCSD(T)": -11.9}, "spread_across_methods_in_powers_of_ten": 2.4, "in_ωB97M-V": {"set_by": "the saddle", "ΔH_kJ_per_mol": 224, "log10_of_the_prefactor_of_exp(−ΔH/RT)_per_s": 13.5}}, "300 °C": {"log10_of_the_rate_per_s": {"ωB97M-V": -6.8, "PBE0-D3(BJ)": -6.8, "r²SCAN-D4": -5.5, "ωB97M(2)": -6.6, "CCSD(T)": -7.4}, "spread_across_methods_in_powers_of_ten": 2.0, "in_ωB97M-V": {"set_by": "the saddle", "ΔH_kJ_per_mol": 224, "log10_of_the_prefactor_of_exp(−ΔH/RT)_per_s": 13.6}}, "400 °C": {"log10_of_the_rate_per_s": {"ωB97M-V": -3.7, "PBE0-D3(BJ)": -3.7, "r²SCAN-D4": -2.6, "ωB97M(2)": -3.5, "CCSD(T)": -4.2}, "spread_across_methods_in_powers_of_ten": 1.7, "in_ωB97M-V": {"set_by": "the saddle", "ΔH_kJ_per_mol": 224, "log10_of_the_prefactor_of_exp(−ΔH/RT)_per_s": 13.7}}}, "species": [{"species": "ZrCl3(OiPr)", "name": "trichloro(isopropoxo)zirconium", "formula": "C3H7Cl3OZr", "spin": "singlet", "starts_relaxed": {"by the learned potential": 24, "by DFT, until clearly higher": 2}, "in_PBE0-D3(BJ)": {"bonds_to_the_centre": [{"ligand": "Cl", "count": 3, "distances_Å": {"Zr–Cl": 2.345}, "bond_order": 0.97, "relaxed_force_constant_N_per_m": 228, "ligand's_intrinsic_charge_e": -0.38}, {"ligand": "OiPr", "count": 1, "distances_Å": {"Zr–O": 1.859}, "bond_order": 1.2, "relaxed_force_constant_N_per_m": 468, "ligand's_intrinsic_charge_e": -0.22}], "angles_degrees": {"Cl–Zr–Cl": [111], "Cl–Zr–O": [108]}, "centre's_charge_e": {"intrinsic": 1.36, "Bader": 2.45}, "dipole_moment_D": 3.9, "highest_filled_level_eV": -8.98, "orbital_gap_eV": 7.21, "zero_point_energy_kJ_per_mol": 267.3, "entropy_at_298_K_J_per_mol_K": 473, "strongest_harmonic_infrared_bands_[cm⁻¹,km/mol]": [[411, 216], [446, 54], [1059, 176], [1171, 389], [1195, 110]], "atoms_Å": "Zr 0.000 0.000 0.000; Cl 2.088 0.769 0.742; Cl 0.042 -0.443 -2.302; Cl -1.694 1.538 0.516; C -0.426 -3.951 0.524; C -0.765 -2.821 1.471; C -2.235 -2.763 1.825; O -0.384 -1.592 0.879; H 0.637 -3.950 0.284; H -0.676 -4.910 0.979; H -0.992 -3.850 -0.404; H -0.171 -2.919 2.386; H -2.534 -3.678 2.338; H -2.839 -2.661 0.921; H -2.443 -1.916 2.479"}}, {"species": "ZrCl3(OH)", "name": "trichloro(hydroxo)zirconium", "formula": "HCl3OZr", "spin": "singlet", "starts_relaxed": {"by the learned potential": 24, "by DFT, until clearly higher": 3}, "in_PBE0-D3(BJ)": {"bonds_to_the_centre": [{"ligand": "Cl", "count": 3, "distances_Å": {"Zr–Cl": 2.337}, "bond_order": 1.0, "relaxed_force_constant_N_per_m": 235, "ligand's_intrinsic_charge_e": -0.36}, {"ligand": "OH", "count": 1, "distances_Å": {"Zr–O": 1.874}, "bond_order": 1.14, "relaxed_force_constant_N_per_m": 464, "ligand's_intrinsic_charge_e": -0.3}], "angles_degrees": {"Cl–Zr–Cl": [110], "Cl–Zr–O": [109]}, "centre's_charge_e": {"intrinsic": 1.39, "Bader": 2.47}, "dipole_moment_D": 2.87, "highest_filled_level_eV": -9.3, "orbital_gap_eV": 7.3, "zero_point_energy_kJ_per_mol": 41.9, "entropy_at_298_K_J_per_mol_K": 382, "strongest_harmonic_infrared_bands_[cm⁻¹,km/mol]": [[224, 276], [380, 20], [417, 263], [756, 174], [3991, 371]], "atoms_Å": "Zr 0.000 0.000 0.000; Cl 0.117 -2.133 -0.948; Cl -2.105 0.325 0.960; Cl 1.659 0.235 1.628; O 0.269 1.284 -1.339; H 0.412 1.936 -2.019"}}, {"species": "propene", "name": "propene", "formula": "C3H6", "smiles": "C=CC", "spin": "singlet"}], "run_times": ["search over shapes, conformers and spins, with the learned potential OrbMol-v2, 3 runs (6 to 15 atoms): 18 to 58 s each on 4 vCPUs (AMD EPYC).", "PBE0-D3(BJ) relaxations and vibrations, in our DFT code (15 atoms): 312 s on 8 vCPUs (AMD EPYC).", "single points in four functionals, with PBE0's charges and bond orders, in our DFT code, 2 runs (15 atoms): 129 to 137 s each on 8 vCPUs (AMD EPYC).", "PBE0-D3(BJ) relaxations and vibrations, in our DFT code, 2 runs (6 to 9 atoms): 12 to 257 s each on 4 vCPUs (AMD EPYC).", "single points in four functionals, with PBE0's charges and bond orders, in our DFT code, 2 runs (6 to 9 atoms): 27 to 55 s each on 4 vCPUs (AMD EPYC).", "PBE0 single points without and with spin–orbit coupling, in our DFT code, 2 runs (15 atoms): 18 to 19 s each on 8 vCPUs (AMD EPYC).", "CCSD(T) in a triple-zeta basis, and MP2 in a quadruple-zeta one, in our DFT code, 2 runs (15 atoms): 389 to 412 s each on 16 vCPUs (AMD EPYC).", "PBE0 single points without and with spin–orbit coupling, in our DFT code, 2 runs (6 to 9 atoms): 4 to 6 s each on 4 vCPUs (AMD EPYC).", "CCSD(T) in a triple-zeta basis, and MP2 in a quadruple-zeta one, in our DFT code, 2 runs (6 to 9 atoms): 7 to 27 s each on 8 vCPUs (AMD EPYC).", "search for the saddle point, with the learned potential OrbMol-v2 (15 atoms): 178 s on 4 vCPUs (AMD EPYC).", "PBE0-D3(BJ) saddle search and vibrations, in our DFT code (15 atoms): 754 s on 8 vCPUs (AMD EPYC)."]}